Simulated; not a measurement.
{"formula": "Pr2Ta2O7Cl2", "space_group": "C2/m", "property": "effective masses", "method": {"name": "r²SCAN without spin–orbit coupling or phonons, as the bare bands' conductivity masses, averaged over each edge's carriers at 300 K", "program": "Our DFT code and BoltzTraP2 26.3.1"}, "notes": ["A carrier's mass is the harmonic mean over directions.", "The distance to the next band is the least at one k-point, among the states within 0.1 eV of the edge.", "Spin–orbit coupling on its heavy atoms can change the masses markedly.", "Real 4f levels, which are left out, can lie within the gap, and then take the place of a band edge.", "Coordinates of k are in the reciprocal axes of the conventional cell.", "The remaining notes are on the crystal's structure and ground state.", "Pr is calculated as trivalent, with its 4f electrons held in the core, so their moment and levels are left out. Its PAW file is pslibrary's, regenerated with an added f projector that was set by agreement with VASP.", "Pr's filled 4f level can really lie above the anions' bands, and narrow the gap greatly.", "The gap in r²SCAN is usually too narrow, unless a real 4f level lies inside it.", "The ground state's values with spin–orbit coupling are our DFT code's without it, plus the changes that VASP finds in r²SCAN, since our DFT code can't add it with our PAW files that hold 4f electrons in the core."], "caution": "Some of these results are doubtful; see the notes after them.", "structure": {"cell": {"a": 15.475, "b": 3.936, "c": 6.938, "beta": 113.48}, "sites": [["Pr", "4i", 0.3093, 0, 0.3353], ["Ta", "4i", 0.0342, 0, 0.2967], ["O", "2a", 0, 0, 0], ["O", "4i", 0.0802, 0, 0.6518], ["O", "4i", 0.1729, 0, 0.4278], ["O", "4i", 0.4565, 0, 0.6665], ["Cl", "4i", 0.3224, 0, 0.9326]], "relaxed_in": "r²SCAN", "starting_structure": "a calculated one from the Materials Project"}, "values": {"electron_mass_mₑ": 3.2, "electron_masses_by_direction_mₑ": {"along b": 1.3, "at 10° from c": 12, "at 10° from the normal to the bc plane": 15}, "electron_density_of_states_mass_mₑ": 6.1, "effective_density_of_conduction_states_at_300_K_per_cm3": 3.8e+20, "conduction_bottom_at": "zone-boundary point k = (1, 0, 0)", "distance_to_the_next_conduction_band_eV": 0.27, "hole_mass_mₑ": 2.7, "hole_masses_by_direction_mₑ": {"along b": 1.2, "at 14° from a": 4.4, "at 14° from the normal to the ab plane": 14}, "hole_density_of_states_mass_mₑ": 5.1, "effective_density_of_valence_states_at_300_K_per_cm3": 2.9e+20, "valence_top_at": "near k = (0, 0.48, 0)", "distance_to_the_next_valence_band_eV": 0.13}, "ground_state": {"method": "r²SCAN", "program": "our DFT code", "energy_above_hull_meV_per_atom": 0, "magnetic_order_without_4f_moments": "none"}, "notes_on_the_results": {"notes": ["HSE06 puts the conduction bottom at zone-boundary point k = (1, 0, −0.5), so the electrons' masses may differ from these.", "HSE06 puts the valence top at zone-boundary point k = (1, 0, −0.5), so the holes' masses may differ from these."], "on_the_method": {"known_error": "We have no test on bands as narrow as its electrons', whose masses depend strongly on the functional, and whose real carriers often hop as small polarons."}}, "run_times": {"this_property": ["Our DFT code, r²SCAN single point with band energies, 5 runs (13 atoms, 48 k-points): from 7 s (bands at 86 k-points) to 15 s (bands at 269 k-points) on 16 vCPUs (AMD EPYC), summing to 62 s.", "Our DFT code, r²SCAN single point with band energies (13 atoms, 48 k-points, bands at 1 k-point): 7 s on 4 vCPUs (AMD EPYC).", "BoltzTraP2, band interpolation and Boltzmann transport (13 atoms, 6 bands, 614 irreducible k-points): 8 s on 4 vCPUs (Intel Xeon).", "Together these used 18 vCPU-minutes."]}}